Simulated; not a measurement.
{"formula": "FeTa2S6", "space_group": "C2/m", "property": "Bader charges", "method": {"name": "r²SCAN+rVV10, with Bader's analysis of the density", "program": "our DFT code", "known_error": "In our tests on over 100 crystals, our DFT code's and VASP's mean charges of an element differed by 0.01 e in the median, and by about 0.3 e at most, in perchlorates, where our DFT code's match a calculation with all the electrons."}, "notes": ["A Bader charge is not an oxidation state: in a salt it's usually smaller, and in an alloy it also counts how the atoms share the space.", "Our own script averages the atoms' charges, and gives any maximum of the density on a bond between two like atoms of a non-metal or metalloid to those atoms.", "Electrons between the atoms, as in an electride, count as an atom's unless the density has a maximum there.", "The values leave out spin–orbit coupling.", "The remaining notes are on the crystal's structure and ground state.", "Without a U, r²SCAN+rVV10 can turn an insulating sulfide or selenide with moments into a metal, as r²SCAN did GaV₄S₈ in our tests, though most such metals had no gap in HSE06 either.", "r²SCAN+rVV10 can give a metal moments that are too large, or that the real one lacks, and can choose the wrong order."], "caution": "The crystal's structure or ground state is in some doubt; see the notes after the results.", "structure": {"cell": {"a": 12.09, "b": 3.286, "c": 9.897, "beta": 118.33}, "sites": [["Fe", "2a", 0, 0, 0], ["Ta", "4i", 0.3232, 0, 0.7127], ["S", "4i", 0.0055, 0, 0.2309], ["S", "4i", 0.2106, 0, 0.122], ["S", "4i", 0.3361, 0, 0.4581]], "relaxed_in": "r²SCAN+rVV10", "starting_structure": "a calculated one from the Alexandria database"}, "values": {"mean_charges_e": {"Fe": 0.8, "Ta": 2.06, "S": -0.82}, "mean_basin_volumes_Å3": {"Fe": 12.1, "Ta": 11.8, "S": 22.9}}, "ground_state": {"method": "r²SCAN+rVV10", "program": "our DFT code", "energy_above_hull_meV_per_atom": 53, "magnetic_order": "antiferromagnetic", "kind_of_order_is_decided_in_this_method": false}, "notes_on_the_results": {"notes": ["The remaining notes are on the crystal's structure and ground state.", "The magnetic order is undecided, since the lowest states are too close to rank with confidence."]}, "run_times": {"this_property": ["Our DFT code, r²SCAN+rVV10 single point with Bader charges (18 atoms, 270 k-points, spin-polarised): 93 s on 16 vCPUs (AMD EPYC)."]}}